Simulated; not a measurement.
{"formula": "BaYAgSe3", "space_group": "Cmcm", "property": "point defect", "of": {"defect": "Y on Ba's site"}, "method": {"name": "HSE06 supercell at one k-point, with the atoms held where r²SCAN+rVV10 left them after a search in PBEsol, and corrected for its size", "program": "VASP 6.6.1, with our DFT code for the band gap and the permittivities, and pydefect 0.10.1 for the correction", "known_error": "This sort of defect wasn't checked systematically, but donors' levels deeper than 0.1 eV were 0.3 eV from measured ones on average, and anion vacancies' 0.5 eV."}, "notes": ["Charges from +1 to −1 were calculated, in a supercell of 48 atoms whose images lie 9.5 Å apart. There, at one mean-value k-point, away from Γ, VASP relaxed eight defect structures with PBEsol, and then, with r²SCAN+rVV10, the best at each charge that the defect held. A relaxation stops, often at its first step in the second functional, once it is predicted to gain under 4 meV more in the first or 8 meV in the second, and that gain is counted. One that runs out of steps may have up to 50 meV left. The size correction (after Kumagai and Oba) uses a static permittivity of 12.8 to 16.5 by axis.", "A shallow level's depth isn't the hybrid's own, since the model takes its mass and permittivity from the study in r²SCAN.", "The remaining notes are on the crystal's structure and ground state.", "r²SCAN+rVV10 puts Cu's and Ag's filled d levels too high, so such a compound's gap is typically 0.6 to 1.1 eV too narrow, and can close."], "caution": "Some of these results are doubtful; see the notes after them.", "structure": {"cell": {"a": 4.253, "b": 14.098, "c": 10.678}, "sites": [["Ag", "4c", 0, 0.4682, 0.25], ["Ba", "4c", 0, 0.7503, 0.25], ["Y", "4a", 0, 0, 0], ["Se", "4c", 0, 0.0787, 0.25], ["Se", "8f", 0, 0.3629, 0.0494]], "relaxed_in": "r²SCAN+rVV10", "starting_structure": "a measured one from the Crystallography Open Database"}, "values": {"host_band_gap_eV": 2.07, "stable_charges": [1, 0], "transition_levels": [{"charges": "+1/0", "above_valence_band_eV": 2.03, "below_conduction_band_eV": 0.04, "kind": "shallow donor"}]}, "ground_state": {"method": "r²SCAN+rVV10", "program": "our DFT code", "energy_above_hull_meV_per_atom": 0, "magnetic_order": "none"}, "notes_on_the_results": {"notes": ["VASP then ran HSE06 on three of the defect's structures and on the perfect cell, with the atoms held. Those are the states that were stable in r²SCAN or might become so, and the hybrid hasn't tested any other charge. The valence-band top is the perfect cell's highest level, moved by r²SCAN's step from its k-point to the true top, and the gap of 2.1 eV is HSE06's by our DFT code.", "As the Fermi level rises through the gap, the defect's charge goes from +1 to 0. (+1/0) is shallow: no deeper state of its electron was found, and a hydrogen-like model with a calculated band mass of 0.67 free-electron masses binds it by roughly 0.04 eV. No negative state was found to be stable in the gap (though the crossing (+1/−1) lies only 0.11 eV inside the conduction band).", "Counting from the valence-band top, the study from r²SCAN+rVV10's energies, in the same gap, has (+1/0) shallow, about 0.04 eV from the conduction-band bottom by a hydrogen-like model.", "At a charge of +1, it has 8 Se at 3.05 to 3.71 Å and 2 Ag at 3.57 to 3.76 Å, where Ba had 8 Se at 3.22 to 3.57 Å and 2 Ag at 3.74 Å.", "At a charge of −1 the extra electrons spread widely from each of the search's usual starting structures that settled in PBEsol, whose conduction band lies too low. So four distorted starting structures were relaxed again at a k-point where that band lies 0.45 eV higher. None gave a settled structure with those electrons localised in the gap. A DX centre isn't ruled out.", "Places off the site weren't searched at a charge of +1, and so small an ion may lie lower at one. Only the nearest neighbours are listed, so longer bonds may be left out."]}, "run_times": {"this_property": ["Our DFT code, r²SCAN single point, 2 runs (12 atoms): 15 s (48 k-points) and 25 s (144 k-points) on 4 vCPUs (AMD EPYC).", "Our DFT code, r²SCAN single point with band energies (12 atoms, 48 k-points, bands at 52 k-points): 10 s on 16 vCPUs (AMD EPYC).", "Our DFT code, r²SCAN single point with band energies, 2 runs (12 atoms): 11 s (48 k-points, bands at 8 k-points) and 13 s (81 k-points, bands at 4 k-points) on 4 vCPUs (AMD EPYC).", "Our DFT code, HSE06 single point (12 atoms, 48 k-points): 1.8 min on 16 vCPUs (AMD EPYC).", "Our DFT code, r²SCAN DFPT Γ-point phonons, permittivity and Born charges with their ground state (12 atoms, 81 k-points, further k-points of its own for the field's response): 76 s on 16 vCPUs (AMD EPYC).", "pydefect, finite-size charge corrections, 10 runs: 2 to 3 s each on 4 vCPUs, summing to 22 s.", "Its runs, timed or not, include those on the perfect crystal, and the semilocal search for the defect's structures."]}}